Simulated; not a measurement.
{"formula": "Sm(IO3)3", "space_group": "P2_1/c", "property": "point defect", "of": {"defect": "Mg on Sm's site"}, "method": {"name": "r²SCAN supercell at one k-point, searched from several starting structures in PBEsol, relaxed in VASP, given its energies by single points in our DFT code, corrected for its size, and set against HSE06's band edges", "program": "VASP 6.6.1 for the supercells' structures, with our DFT code for their energies, our DFT code for the band edges and the permittivity, and pydefect 0.10.1 for the correction", "known_error": "Twenty-four acceptors' levels were 0.26 eV from measured ones on average, and mostly too deep, and localised holes were up to 0.8 eV too deep; formation energies were 0.5 eV off for Schottky and Frenkel pairs, nearly all in halides, and a like calculation of neutral oxygen vacancies was 0.8 eV off. All those tests but the oxygen vacancies' had VASP's energies for the supercells, and not our DFT code's. The cells weren't relaxed again in our DFT code, which would usually change the energies only slightly. A capture's relaxation and emission peak are more sensitive to that."}, "notes": ["Charges from +3 to −1 were calculated, in a supercell of 104 atoms whose images lie 11.2 Å apart. There, at one mean-value k-point, away from Γ, VASP relaxed 18 defect structures with PBEsol, and then, with r²SCAN, the best at each charge that the defect held. A relaxation stops, often at its first step in the second functional, once it is predicted to gain under 4 meV more in the first or 8 meV in the second, and that gain is counted. One that runs out of steps may have up to 50 meV left. The size correction (after Kumagai and Oba) uses a static permittivity of 7.9 to 9.7 by axis.", "The remaining notes are on the crystal's structure and ground state.", "Sm is calculated as trivalent, with its 4f electrons held in the core, so their moment and levels are left out. Its PAW file is pslibrary's, regenerated with an added f projector that was set by agreement with VASP.", "Sm's empty 4f level may really lie below the conduction band, and narrow the gap.", "The gap in r²SCAN is usually too narrow, unless a real 4f level lies inside it.", "The ground state's values with spin–orbit coupling are our DFT code's without it, plus the changes that VASP finds in r²SCAN, since our DFT code can't add it with our PAW files that hold 4f electrons in the core."], "caution": "Some of these results are doubtful; see the notes after them.", "structure": {"cell": {"a": 7.205, "b": 8.596, "c": 13.499, "beta": 99.6}, "sites": [["Sm", "4e", 0.1736, 0.2433, 0.1444], ["I", "4e", 0.1692, 0.7061, 0.112], ["I", "4e", 0.2681, 0.0223, 0.8904], ["I", "4e", 0.3282, 0.544, 0.8578], ["O", "4e", 0.0224, 0.5232, 0.3873], ["O", "4e", 0.0283, 0.1691, 0.4864], ["O", "4e", 0.1478, 0.6919, 0.825], ["O", "4e", 0.1586, 0.5274, 0.1824], ["O", "4e", 0.233, 0.2086, 0.8256], ["O", "4e", 0.3207, 0.0792, 0.0205], ["O", "4e", 0.338, 0.0285, 0.2327], ["O", "4e", 0.3627, 0.6641, 0.0466], ["O", "4e", 0.4745, 0.1727, 0.6354]], "relaxed_in": "r²SCAN", "starting_structure": "a calculated one from the Materials Project"}, "values": {"host_band_gap_eV": 4.99, "stable_charges": [3, 0, -1], "further_charges_may_be_stable": true, "transition_levels": [{"charges": "+3/0", "above_valence_band_eV": null, "below_conduction_band_eV": null}, {"charges": "0/-1", "above_valence_band_eV": 1.31, "below_conduction_band_eV": 3.68, "kind": "hole localised at the defect"}], "formation_energy_with_fermi_level_at_valence_band_top_eV": {"+3": null, "+1": 1.44, "0": 2.35, "-1": 3.66}, "formation_energy_with_fermi_level_in_mid_gap_eV": 1.17, "growth_for_these_energies": {"chemical_potentials_from_elements_at_0_K_eV": {"Mg": -6.37, "Sm": -9.99}, "in_equilibrium_with": ["I₂ gas at 1000 K and 1 bar", "solid Sm₃IO₈ (structure by analogy)", "solid Mg(IO₃)₂ from the Materials Project"]}, "unpaired_electrons_outside_4f_shells": {"+3": null, "0": 1, "-1": 0}, "capture_of_a_carrier": {"charge_before": 0, "captures": "electron", "zero_phonon_line_eV": 3.68, "relaxation_energy_eV": 1.34, "mean_phonon_energy_meV": 46, "huang_rhys_factor": 29.1, "classical_barrier_to_nonradiative_capture_eV": 1.02, "emission_peak_if_radiative_eV": 2.34, "emission_width_at_300_K_eV": 0.69}}, "ground_state": {"method": "r²SCAN", "program": "our DFT code", "energy_above_hull_meV_per_atom": 6, "magnetic_order_without_4f_moments": "none"}, "notes_on_the_results": {"notes": ["Aligned by the mean electrostatic potential, HSE06's valence-band top lies 0.60 eV below r²SCAN's, and its conduction-band bottom 0.37 eV above r²SCAN's, whose gap is 4.03 eV with the supercell's settings. These values leave out spin–orbit coupling, which narrows the ground state's gap by 0.04 eV. The 4f electrons of Sm are held in the core, so any band edge, level or trapping that they would bring is left out. Unless it is said below, a deep level stays put while those edges move, so its depth changes by that edge's shift.", "The formation energies and levels are from single points in our DFT code with r²SCAN, at the same k-point, on the structures that VASP relaxed: the perfect cell's and the defect's at charges of +3, +2, +1, 0 and −1, and also as the trapped hole distorts it. The elements' energies are our DFT code's too, as the chemical potentials are. The structures, the spins, the orbitals that decide which states count and the relaxation that follows a capture are VASP's. So are r²SCAN's own gap and band edges above, and the energy by which the perfect crystal traps a carrier, which therefore compares only roughly with the energies here. Our DFT code holds the 4f electrons of Sm in the core too, with an f projector that was set by agreement with VASP.", "At the level (0/−1) the hole is localised on a pair of O that were 2.70 Å apart. Its energy is taken from the orbital that it empties, in the distorted cell with that orbital filled, since r²SCAN would spread it out, and moves with the valence-band top from r²SCAN to HSE06.", "At a charge of −1, it has 5 O at 2.03 to 2.11 Å, where Sm had 8 O at 2.31 to 2.55 Å (of which 3 O are now 2.98 to 3.39 Å away), and lies 0.7 Å off the site. At a charge of +3, it has 6 O at 2.05 to 2.22 Å, where Sm had 8 O at 2.31 to 2.55 Å (of which 2 O are now 2.98 to 4.33 Å away), and lies 0.8 Å off the site, and 2 O atoms have moved 1.2 to 1.3 Å off their sites, and two O have formed a bond of 1.43 Å. At a charge of 0 the defect has the localised hole. It is shared by two O, which close from 2.70 to 2.35 Å and hold 54% and 36% of its orbital.", "At a charge of +1 it or the atoms near it can rearrange, but the best such structure that was found misses being stable by 0.04 eV where it comes nearest: it has 5 O at 2.01 to 2.08 Å, where Sm had 8 O at 2.31 to 2.55 Å (of which 3 O are now 3.13 to 3.65 Å away), and lies 0.8 Å off the site, and one O atom has moved 1.3 Å towards the defect's site.", "By these energies the crystal can't form from I₂ and O₂ at 1000 K and 1 bar (−1.06 eV for I and −1.10 eV for O), so the growth that needs the least of those gases is taken, whether or not it is the best. The competing phases have Sm only as trivalent, so a real phase with another valence could raise the defect's least cost.", "At a charge of 0 the defect can capture an electron from the conduction-band bottom, which frees 3.68 eV. The atoms then move, by 5.6 amu^½ Å in mass-weighted distance, and give 1.34 eV to phonons, so the emission peaks at 2.34 eV. Of that relaxation, 0.25 eV is the correction for the cell's size, mostly for the ions' polarisation beyond it. The motion and its forces are only those within the cell. By the forces that set off that motion, the phonons' mean energy is 46 meV, and so the Huang–Rhys factor is 29. That makes the band 0.59 eV wide at half its height in the cold, and 0.69 eV at 300 K. The two states' parabolas cross 1.0 eV up, which is the classical barrier to capture without light. Any error in HSE06's gap passes into these energies. Stiff modes rule the phonons' mean energy, so the Huang–Rhys factor is a lower bound. The electron is taken from its band's edge, though by this method it first traps itself in this crystal, by 1.34 eV, which would lower the zero-phonon line by as much. In our tests in GaN, this method's emission peaks were 0.15 to 0.9 eV too low.", "At a charge of +3 at least one starting structure didn't settle, or rearranged the whole cell, and is left out.", "By this method a hole also traps itself in the perfect crystal, by 0.79 eV, so no more than the rest of its depth binds it to the defect.", "With the Fermi level at the valence-band top, the formation energy is 1.67 eV at a charge of +2. By these runs that charge is never stable.", "With the Fermi level near enough to the valence-band top, or less than 1.33 eV below the conduction-band bottom, its energy is below zero, so it would form until it had pushed the Fermi level back.", "By this method, the last hole at a charge of +3 is bound hardly more deeply, if at all, than one that traps itself in the perfect crystal, which gains 0.79 eV with its self-interaction avoided. So it may belong or pass to the host, and that charge may not be stable. This Mg has no valence electron left to give once the defect's charge is −1, so at +3 the further holes are on the host's atoms. Only the nearest neighbours are listed, so longer bonds may be left out. HSE06 often makes so wide a gap too narrow, by a few tenths of an eV or, in the widest, by over 2 eV, so levels may lie further from one edge or both than is given, and one just inside the true gap may be missed. The edges' error also passes into the formation energies of charged states, and of those with a shallow or localised carrier.", "With two or more holes, this defect may have a lower structure than the search found, since two O atoms can then bond, and not every pair was tried. So the values that this is likeliest to change aren't given, and the others are for the structures that were found.", "The remaining notes are on the crystal's structure and ground state.", "The crystal lies 6 meV per atom above another structure of this formula, one built by analogy with a form of PrI₃O₉, in space group P2_1/c too but with its atoms arranged differently."]}, "run_times": {"this_property": ["Our DFT code, r²SCAN single point (52 atoms, 18 k-points): 10 s on 16 vCPUs (AMD EPYC).", "Our DFT code, HSE06 single point with band energies (52 atoms, 8 k-points, bands at 1 k-point): 6.9 min on 32 vCPUs (Intel Xeon).", "Our DFT code, r²SCAN single point with band energies (52 atoms, 24 k-points, bands at 4 k-points): 12 s on 16 vCPUs (AMD EPYC).", "Our DFT code, r²SCAN DFPT Γ-point phonons, permittivity and Born charges with their ground state (52 atoms, 18 k-points): 83 min on 16 vCPUs (AMD EPYC).", "pydefect, finite-size charge corrections, 30 runs: 1 to 4 s each on 4 vCPUs (AMD EPYC), summing to 56 s.", "Our DFT code, r²SCAN single point, 7 runs (104 atoms, 1 k-point): from 21 s (charged cell) to 1.9 min (spin-polarised) on 16 vCPUs (Intel Xeon), summing to 5.2 min.", "Our DFT code, r²SCAN single point with band energies (52 atoms, 24 k-points, bands at 12 k-points): 80 s on 16 vCPUs (Intel Xeon).", "Its runs, timed or not, include those on the perfect crystal, and any on an element, but not those behind its hull of competing phases."]}}